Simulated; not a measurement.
{"formula": "GeI3Br", "space_group": "Pmn2_1", "property": "relaxed structure and formation energy", "method": {"name": "r²SCAN+rVV10", "program": "dft", "known_error": "On crystals of molecules or chains in our tests, it missed measured formation enthalpies by 0.07 eV per atom and volumes by 3% on average. Its competing phases and elements may have used any of our builds. Put on one zero, their energies agreed within 0.13 meV per atom in nine of ten, but about one magnetic run in fifty ended in another state."}, "notes": ["The values with spin–orbit coupling rest on a further run, with no atom moved. All the others leave it out.", "The hull is built from a list of measured and predicted phases of these elements, in the same method. Most of those were relaxed by a learned potential and then loosely by DFT, which in a few left the potential's cell as it was.", "The cohesive energy is relative to free atoms, and not to free molecules.", "A label such as I1 counts that element's sites, in the structure's order.", "With spin–orbit coupling a gap in r²SCAN+rVV10 is usually too narrow, so it needn't be nearer the real one than the gap without."], "caution": "Some of these results are doubtful; see the notes after them.", "values": {"formation_energy_eV_per_atom": -0.372, "energy_above_hull_meV_per_atom": 19, "cohesive_energy_eV_per_atom": 2.35, "band_gap_eV": 1.84, "gap_is_direct": false, "least_direct_gap_eV": 1.85, "density_g_per_cm3": 4.28, "volume_Å3_per_atom": 41.36, "magnetic_order": "none", "formation_energy_with_spin_orbit_eV_per_atom": -0.368, "band_gap_with_spin_orbit_eV": 1.72, "least_direct_gap_with_spin_orbit_eV": 1.74, "dimensions_of_bonding": 0, "is_polar": true, "nearest_neighbours_Å": {"Ge–Br": 2.31, "Ge–I": 2.5}, "neighbours": {"Ge": "1 Br at 2.31 Å and 3 I (1 at 2.50 and 2 at 2.51 Å) [GeBrI₃ tetrahedron]", "I1": "1 Ge at 2.50 Å", "I2": "1 Ge at 2.51 Å", "Br": "1 Ge at 2.31 Å"}, "lowest_mixture_of_other_formulas": [{"formula": "GeI4", "space_group": "Pa-3", "share_of_atoms": 0.75, "formation_energy_eV_per_atom": -0.298, "structure_is_from": "the Materials Project"}, {"formula": "GeBr4", "space_group": "Pa-3", "share_of_atoms": 0.25, "formation_energy_eV_per_atom": -0.67, "structure_is_from": "the Materials Project"}], "energy_above_that_mixture_meV_per_atom": 19}, "structure": {"cell": {"a": 8.488, "b": 7.155, "c": 6.809}, "sites": [["Ge", "2a", 0, 0.1678, 0], ["I", "2a", 0, 0.836, 0.1157], ["I", "4b", 0.2394, 0.3327, 0.13], ["Br", "2a", 0, 0.1861, 0.6615]], "relaxed_in": "r²SCAN+rVV10", "before_relaxation": {"source": "a calculated one from the Open Quantum Materials Database", "space_group": "P1", "cell": {"a": 7.18, "b": 7.279, "c": 10.774, "alpha": 82, "beta": 89.53, "gamma": 89.17}, "sites": [["Ge", "1a", 0, 0, 0], ["Ge", "1a", 0.5002, 0.2721, 0.4779], ["I", "1a", 0.3508, 0.4122, 0.274], ["I", "1a", 0.3541, 0.4124, 0.6601], ["I", "1a", 0.4558, 0.9225, 0.5166], ["I", "1a", 0.8502, 0.8622, 0.2046], ["I", "1a", 0.8569, 0.8633, 0.8182], ["I", "1a", 0.9528, 0.3505, 0.9625], ["Br", "1a", 0.3169, 0.9283, 0.0059], ["Br", "1a", 0.8165, 0.338, 0.47]]}}, "notes_on_the_results": {"notes": ["DFT reaches this structure both by itself and after a learned potential has taken the relaxation's first steps. No distortion of lower symmetry was looked for, except any that an order of spins or orbitals brings, so the crystal may be unstable against one.", "The crystal's relaxation began in space group P1 with 10 atoms in the primitive cell, and ended within 0.03 Å of the higher symmetry of space group Pmn2_1.", "The strongest bonds, judged by their lengths, form separate GeI₃Br groups, and the shortest contact between those is I–Br at 4.10 Å.", "The formation energy is relative to diamond Ge, solid I₂ and solid Br₂.", "No other structure of this formula was found to lie lower.", "No moments survive from a start with parallel spins.", "The band gap is indirect, from the zone-boundary point k = (0, 0.5, 0) to a point near k = (0, 0.5, 0.25). At their nearest, the two edges' k-points lie 0.23 Å⁻¹ apart. The least direct gap lies at the zone-boundary point k = (0, 0.5, 0). Here k is in the reciprocal axes of the conventional cell.", "In our tests on crystals of molecules, so narrow a gap in r²SCAN+rVV10 was typically 25 to 40% narrower than HSE06's, which may itself be too narrow."]}, "run_times": {"relaxation_and_ground_state": ["The learned potential PET-MAD, first guess at the structure, which DFT may not use (10 atoms): 10 s on 4 vCPUs (AMD EPYC).", "r²SCAN+rVV10 single point, 2 runs (10 atoms, 24 k-points, spin-polarised): 12 to 16 s each on 16 vCPUs (Intel Xeon).", "r²SCAN+rVV10 single point (10 atoms, 16 k-points): 17 s on 4 vCPUs (Intel Xeon).", "r²SCAN+rVV10 relaxation, 5 runs (10 atoms): from 13 s (24 k-points, 4 steps) to 23 s (16 k-points, 2 steps) on 16 vCPUs (Intel Xeon), summing to 97 s.", "r²SCAN+rVV10 single point with band energies, 2 runs (10 atoms, 24 k-points): 19 s (bands at 59 k-points) and 26 s (bands at 107 k-points) on 16 vCPUs (Intel Xeon).", "r²SCAN+rVV10 single point with band energies (10 atoms, 24 k-points, bands at 17 k-points): 11 s on 4 vCPUs (AMD EPYC).", "r²SCAN+rVV10+SOC single point with band energies, 2 runs (10 atoms, 16 k-points): 23 s (with a search for the band edges over many further k-points) and 69 s (bands at 13 k-points) on 16 vCPUs (Intel Xeon).", "Together these used 72 vCPU-minutes."]}}